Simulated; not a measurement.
{"formula": "Ni4B3", "space_group": "C2/c", "property": "surface energy and work function", "of": {"face": "(1 1 0)", "termination": "Ni, with NiB at 0.24 Å beneath it as cut"}, "method": {"name": "r²SCAN on a slab", "program": "dft", "known_error": "In our r²SCAN tests, work functions were 0.2 eV too low on average and up to 0.7 (37 faces of 16 crystals), and five elements' mean surface energies within 21% of measurement; compounds' are untested."}, "notes": ["The slab has no spin, so any moment that Ni would take up at the face is left out.", "The surface stress is rough: in our test on one face of a metal, it went from 0.8 to 1.9 N/m with the mesh and the thickness.", "The cut breaks 42.5 Ni–Ni (2.48 to 2.67 Å), 26.1 Ni–B (2.06 to 2.12 Å) and 3.3 B–B (1.92 Å) bonds per nm², for the two new faces together.", "The slab is bare and stoichiometric. A learned potential (PET-OMat) chose its cut and starting positions, from which r²SCAN relaxed it. A reconstruction may have been missed, and no other thickness was tried."], "values": {"surface_energy_J_per_m2": 2.21, "work_function_eV": 4.99, "tensile_surface_stress_averaged_over_directions_N_per_m": 3.0, "outer_atoms_move_out_from_slab_middle_A": {"Ni": -0.13}}, "structure": {"cell": {"a": 6.302, "b": 4.856, "c": 7.795, "beta": 101.69}, "sites": [["Ni", "8f", 0.0455, 0.2479, 0.4959], ["Ni", "8f", 0.207, 0.4287, 0.7914], ["B", "4e", 0, 0.9191, 0.25], ["B", "8f", 0.2353, 0.0759, 0.9399]], "relaxed_in": "r²SCAN", "starting_structure": "a measured one from the Crystallography Open Database", "slab": {"atoms": 42, "thickness_A": 11.4, "surface_cell": {"a": 3.98, "b": 7.8, "gamma": 80.8}}}, "ground_state": {"method": "r²SCAN", "program": "dft", "energy_above_hull_meV_per_atom": 0, "magnetic_order": "none"}, "notes_on_the_results": {"notes": ["Another cut of this face gives 2.19 J/m²."]}, "run_times": {"this_property": ["The learned potential PET-OMat, first guess at the structure, which DFT may not use (14 atoms): 12 s on 4 vCPUs (AMD EPYC).", "The learned potential PET-OMat, screening and relaxations of candidate slabs, 3 runs (at most 112 atoms): from 42 s (1 face) to 4.8 min (13 faces) on 16 vCPUs (AMD EPYC), summing to 7.0 min.", "r²SCAN relaxation in a fixed cell, 4 runs (cell with vacuum): from 2.9 min (28 atoms, 100 k-points, 5 steps) to 6.3 min (42 atoms, 50 k-points, 6 steps) on 16 vCPUs, summing to 21 min.", "r²SCAN single point, 7 runs: from 43 s (14 atoms, 1,764 k-points) to 2.8 min (42 atoms, 98 k-points, cell with vacuum) on 16 vCPUs, summing to 13 min.", "Together these used 11 vCPU-hours.", "These runs were for 4 cuts of its faces together."]}}